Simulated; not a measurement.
{"formula": "Ca2Ni3PtGe4", "space_group": "P-4m2", "property": "magnetic moments under pressure", "method": {"name": "r²SCAN, from cells of slightly less and more volume with the shape and atoms relaxed, at 0 K", "program": "dft", "known_error": "In our tests of r²SCAN on three strongly magnetic metals, the net moment's fall with pressure was within 12% of the measured one in two of them, but three times too small in YFe₂, and in 29 crystals whose d ln m/d ln V was 1 or more, another meta-GGA found no magnetic order in half, and typically differed by a factor of two in the rest."}, "notes": ["The values leave out spin–orbit coupling."], "caution": "Some of these results are doubtful; see the notes after them.", "values": {"log_moment_slope_with_log_volume": 1.49, "hydrostatic_bulk_modulus_GPa": 110}, "structure": {"cell": {"a": 4.082, "c": 9.972}, "sites": [["Ca", "2g", 0, 0.5, 0.2567], ["Ni", "1a", 0, 0, 0], ["Ni", "2g", 0, 0.5, 0.6238], ["Pt", "1b", 0.5, 0.5, 0], ["Ge", "1c", 0.5, 0.5, 0.5], ["Ge", "1d", 0, 0, 0.5], ["Ge", "2g", 0, 0.5, 0.8592]], "relaxed_in": "r²SCAN", "starting_structure": "a calculated one from the Alexandria database"}, "ground_state": {"method": "r²SCAN", "program": "dft", "energy_above_hull_meV_per_atom": 18, "magnetic_order": "ferromagnetic"}, "notes_on_the_results": {"notes": ["With 2% less and more volume (steps of 0.02 in ln V), and the shape and atoms relaxed, in the same magnetic order, the pressure changes by +2.31 and −2.09 GPa, which is a bulk modulus of 110 GPa. Each 1% of volume changes a by 0.40% and c by 0.20%.", "The integral of the spin density's size, which is 0.07 μB per atom, changes by −3.38% when squeezed and by +2.60% when stretched, so d ln m/d ln V is 1.49. The net moment changes by −0.023 and +0.020 μB per formula unit.", "Its elastic constants didn't settle whether the structure is mechanically stable, and these results are for it with its symmetry kept.", "The remaining notes are on the crystal's structure and ground state.", "DFT often gives a metal weak moments that the real one lacks, so this one's may not be real."]}, "run_times": {"this_property": ["r²SCAN relaxation in a fixed cell, 7 runs (10 atoms, 576 k-points, spin-polarised): from 32 s (2 steps) to 51 s (4 steps) on 16 vCPUs (AMD EPYC), summing to 4.9 min."]}}